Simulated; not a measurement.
{"formula": "La3Al4", "space_group": "Cmcm", "property": "orbital make-up of the electronic states", "method": {"name": "r²SCAN, with Löwdin's projections of the states", "program": "our DFT code", "known_error": "In our tests on 61 crystals, our DFT code and VASP agreed within 0.05 eV on a centre and 1 point on a share nine times in ten, but another choice of orbitals often changes a share by 10 to 60% of itself, and typically moves a centre by 0.1 eV, or by 0.3 for an early metal's d and 0.7 for a metal's p."}, "notes": ["Our DFT code projects the states on free atoms' orbitals, made orthogonal by Löwdin's method, and our own script averages over energy, so counts and shares are approximate.", "A shell's centre is the mean energy of the middle 80% of its filled states, over all its element's atoms, and its marks are the means around their 10% and 90% points. Its count includes its share of the bonds, so a formally empty shell has one too.", "Energies are from the Fermi level, and states are counted down to −12 eV, or −17 for La 5d and Al 3p. A shell may have gaps between its marks, so its centre is a mean and needn't be a level. Weight in a distant band can pull a mark far out, and the centre too.", "Densities of states are of both spins, and are converged to about 5%, except beside narrow peaks and in dips. Those at the Fermi level are averaged over about 0.1 eV, so beside a steep edge they take in its tail.", "The rest of the states lies in shells that aren't named, such as most elements' outer s, or in no orbital, as between the atoms. Most metals' empty p shells aren't projected on, so their neighbours' counts and shares take in part of that weight.", "The d shell of La is wide enough to take in part of the neighbours' states, so its weight in the filled states and at the Fermi level can be too high.", "The f shell of La is empty in the free atom, so its count is mixed in from other states, and its weight in the filled states and at the Fermi level depends much on the projection.", "The remaining notes are on the crystal's structure and ground state.", "r²SCAN can give a metal moments that are too large, or that the real one lacks, and can choose the wrong order."], "caution": "The crystal's structure or ground state is in some doubt; see the notes after the results.", "values": {"filled_shells": {"La 5d": {"electrons_per_atom": 2.2, "centre_eV": -1.44, "lower_mark_eV": -4.7, "upper_mark_eV": -0.3}, "La 4f": {"electrons_per_atom": 0.1, "centre_eV": -1.04, "lower_mark_eV": -3.5, "upper_mark_eV": -0.2}, "Al 3p": {"electrons_per_atom": 2.2, "centre_eV": -2.13, "lower_mark_eV": -5.7, "upper_mark_eV": -0.5}}, "states_at_the_fermi_level_per_eV_per_atom": 0.61, "mean_states_per_eV_per_atom_in_ranges_from_the_fermi_level": {"−1.5 to 0 eV": 0.82, "−0.3 to 0 eV": 0.67, "0 to 0.3 eV": 0.79, "0 to 1.5 eV": 0.74}, "shares_at_the_fermi_level_percent": {"La 5d": 55, "Al 3p": 28, "La 4f": 5, "the rest": 12}, "states_at_the_fermi_level_per_eV_per_atom_of_its_element": {"La 5d": 0.79, "La 4f": 0.073, "Al 3p": 0.29}}, "structure": {"cell": {"a": 4.567, "b": 11.704, "c": 14.005}, "sites": [["La", "4c", 0, 0.026, 0.25], ["La", "8f", 0, 0.27, 0.6019], ["Al", "4a", 0, 0, 0], ["Al", "4c", 0, 0.3151, 0.25], ["Al", "8f", 0, 0.4399, 0.0921]], "relaxed_in": "r²SCAN", "starting_structure": "a calculated one from the Alexandria database"}, "ground_state": {"method": "r²SCAN", "program": "our DFT code", "energy_above_hull_meV_per_atom": 73, "magnetic_order": "ferromagnetic", "kind_of_order_is_decided_in_this_method": false}, "notes_on_the_results": {"notes": ["Within 1.5 eV of the Fermi level the density of states, per eV and atom and averaged over about 0.1 eV, is highest (1.22) at −0.50 eV. It stays above half of that from −1.53 to +0.78 eV, which reaches beyond those 1.5 eV. Within 1.5 eV of the Fermi level it is lowest (0.53) at +0.90 eV.", "The remaining notes are on the crystal's structure and ground state.", "Another structure of this formula, one from Alexandria in space group Immm, lies 24 meV per atom below the crystal.", "The magnetic order is undecided, since a rougher run with opposed spins, which are slight within the atomic spheres, ended near or below parallel spins and wasn't followed up."]}, "run_times": {"this_property": ["Our DFT code, r²SCAN single point with density of states (14 atoms, 192 k-points, 1,280-point k-mesh for the density of states, spin-polarised): 64 s on 16 vCPUs (AMD EPYC)."]}}